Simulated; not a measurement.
{"material": "amorphous Ti₆₂Hf₂₄Lu₁₄ oxide", "nominal_atomic_percent": {"Hf": 8.19, "Lu": 4.78, "O": 65.87, "Ti": 21.16}, "how_its_cells_were_made": "The learned potential PET-MAD-S 1.6 cooled 6 melts of about 99 atoms (starting temperature 3000 to 4200 K) at 67 to 93 K/ps, with its pressure corrected to DFT's, to 45% of their starting temperature, and then to 300 K in a few ps. VASP, in r²SCAN+rVV10 without spin, then relaxed each glass's atoms and volume at 0 K. Springs kept the hot anions from pairing. So fast a quench leaves more disorder than a real glass has, and the composition may really crystallise or unmix.", "cells": 6, "density": {"method": "The volume that VASP's r²SCAN+rVV10 gave after the learned potential's quench.", "known_error": "It was 4% from the measured density (root mean square) in 45 oxide glasses and dense films.", "g_per_cm3": 6.26}, "thermal_conductivity": {"method": "Calculated by the harmonic theory of Allen and Feldman, in r²SCAN+rVV10 without spin, by our plane-wave PAW DFT code. That relaxed each cell's atoms again at its volume, to 0.003 eV/Å, and found its force constants by perturbation theory, at 500 eV and Γ. They were interpolated to 4×4×4 wavevectors, with the long-ranged forces of the Born charges. A mode's diffusivity sums its couplings to the others by the heat flux, and we gave that sum's delta function a Gaussian's standard deviation of 1.2 meV, which is four spacings of the lower half of the modes. The modes have Bose–Einstein statistics, and the structure is frozen at every temperature. Anharmonicity, the long free paths of sound waves, any electrons' heat and a film's interfaces are left out.", "known_error": "It usually reads low, and it failed its check on films. For about 55 bulk oxide glasses at room temperature, it gave a median 0.8 of the measured value, and 0.65 to 1.1 for eight in ten. About a quarter of those were measured as diffusivities, which we multiplied by our own heat capacities. For 19 oxide and nitride films the median was 0.8 too, but that range was 0.5 to 1.6, and it predicted the changes between one laboratory's films no better than assuming none. In–Zn and In–Ga–Zn oxides read 0.45 to 0.75, and no oxide of Hf or Zr could be checked. Other temperatures are nearly unchecked, and the cold values can be much lower still, as Si₃N₄'s was at 100 K.", "numerical_tests": "In tests on three to fourteen oxide cells each, other k-points, a higher cutoff or HSE06 moved the value at 300 K by under 2%. Twice the atoms moved Al₂O₃'s by 2%, and SiO₂'s by −1 ± 8%. VASP's force constants, with our own sum, agreed within 3% in two cells.", "cautions": ["Some of these results are doubtful; see the notes after them."], "at_300_k_w_per_m_k": 0.962, "its_standard_error_over_the_cells": 0.01, "by_cell_at_300_k_w_per_m_k": {"1": 1.0, "2": 0.959, "3": 0.906, "4": 0.997, "5": 0.972, "6": 0.937}, "thermal_diffusivity_at_300_k_mm2_per_s": 0.363, "by_temperature_w_per_m_k": {"100 K": 0.419, "150 K": 0.617, "200 K": 0.77, "250 K": 0.881, "300 K": 0.962, "400 K": 1.06, "500 K": 1.12, "600 K": 1.16}, "notes_on_the_results": {"cautions": ["In cell 1, some interpolated modes away from Γ are imaginary, and are left out."]}}, "minimum_thermal_conductivity": {"method": "Cahill and Pohl's formula, for comparison, with the speeds of sound from Voigt's averages of VASP's r²SCAN+rVV10 elastic constants. For those a learned potential proposed how the ions follow a strain.", "known_error": "For about 75 oxides and nitrides, the value at 300 K was a median 1.0 times the measured one, and 0.7 to 1.6 for eight in ten. Such cells' Young's moduli average about a fifth under the measured ones, so the speeds are probably a tenth low.", "longitudinal_and_transverse_speeds_km_per_s": [5.63, 2.95], "at_300_k_w_per_m_k": 1.1, "at_high_temperature_w_per_m_k": 1.3}, "thermodynamics": {"method": "Our harmonic sums over the same r²SCAN+rVV10 modes of our DFT code, at constant volume.", "known_error": "They weren't checked against measurements. They leave out anharmonicity, expansion, the glass transition and the configurational entropy.", "heat_capacity_j_per_g_k": {"100 K": 0.161, "150 K": 0.254, "200 K": 0.328, "250 K": 0.383, "300 K": 0.424, "400 K": 0.476, "500 K": 0.506, "600 K": 0.525}, "vibrational_entropy_at_300_k_j_per_k_and_mole_of_atoms": 18.4, "zero_point_energy_mev_per_atom": 71.5}, "vibrations": {"method": "Our sums over the same harmonic r²SCAN+rVV10 modes and Allen–Feldman diffusivities of our DFT code, with the cells pooled. A participation ratio is 1 where all atoms share a mode's energy equally.", "known_error": "They weren't checked against measurements. In four cells of various glasses, VASP's wavenumbers agreed within about 5 cm⁻¹ (root mean square). So small a cell describes the lowest band poorly, and overstates a localised mode's participation ratio.", "columns": ["per cent of the modes", "their mean diffusivity in mm²/s", "per cent of the conductivity at 300 K", "their mean participation ratio at Γ", "per cent of the infrared intensity at Γ, by the Born charges of every cell"], "by_wavenumber_per_cm": {"0 to 50": [1.1, 1.133, 4.8, 0.11, 0.1], "50 to 100": [6.4, 0.476, 11.2, 0.17, 0.8], "100 to 150": [8.2, 0.372, 11.0, 0.25, 1.8], "150 to 200": [7.7, 0.368, 10.0, 0.38, 3.2], "200 to 250": [8.1, 0.359, 9.8, 0.42, 6.0], "250 to 300": [8.4, 0.352, 9.6, 0.43, 10.0], "300 to 350": [8.2, 0.353, 8.9, 0.44, 11.1], "350 to 400": [7.7, 0.341, 7.6, 0.43, 11.0], "400 to 450": [7.6, 0.327, 6.6, 0.4, 12.5], "450 to 500": [7.2, 0.305, 5.4, 0.38, 10.2], "500 to 550": [6.3, 0.296, 4.2, 0.35, 8.6], "550 to 600": [5.5, 0.293, 3.3, 0.32, 7.4], "600 to 650": [4.6, 0.292, 2.5, 0.32, 6.0], "650 to 700": [3.1, 0.315, 1.6, 0.3, 3.8], "700 to 750": [3.2, 0.319, 1.5, 0.29, 2.6], "750 to 800": [2.8, 0.303, 1.1, 0.24, 2.1], "800 to 850": [2.2, 0.274, 0.7, 0.16, 1.5], "850 to 900": [1.2, 0.187, 0.2, 0.1, 0.9], "900 to 950": [0.3, 0.115, 0.0, 0.07, 0.5], "950 to 1000": [0.1, 0.024, 0.0, 0.03, 0.1]}}, "dielectric_response": {"method": "Perturbation theory in r²SCAN+rVV10 by our DFT code, on a shifted 2×2×2 mesh, with the ions' part from the harmonic modes at Γ. One soft mode can dominate that part in a cell, so these are medians over every cell.", "known_error": "These weren't themselves checked against measurements. In 356 oxide cells both constants were a median 2% above those of a method in VASP, whose static constant erred by about 25% against measured oxides. That one was 1.6 to 1.8 times too high for five of nine films with much La or Zr, and only 0.4 to 0.6 of the four highest measured constants, those of Nb₂O₅, SrTa₂O₆, LaLuO₃ and a bismuth borate.", "electronic_dielectric_constant": 5.14, "static_dielectric_constant": 27.1, "mean_born_charges_e": {"Hf": 5.29, "Lu": 4.03, "O": -2.57, "Ti": 5.05}}, "run_times": ["r²SCAN+rVV10 relaxation, perturbation theory with a field and Allen–Feldman sums in our DFT code, 6 runs (97 to 102 atoms): 564 to 846 s each on 16 vCPUs (AMD EPYC)."]}